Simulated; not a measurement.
{"material": "Mg₀.₃₁₂₅Zn₀.₆₈₇₅O/Mg₀.₃₇₅Cd₀.₀₆₂₅Zn₀.₅₆₂₅O on ZnO(0001)", "family": "junctions of wurtzite nitrides and oxides", "design": {"substrate": "ZnO", "face": "0001", "first": "Mg0.3125Zn0.6875O", "second": "Mg0.375Cd0.0625Zn0.5625O"}, "junction": "Mg₀.₃₁₂₅Zn₀.₆₈₇₅O/Mg₀.₃₇₅Cd₀.₀₆₂₅Zn₀.₅₆₂₅O on ZnO(0001)", "substrate": "ZnO", "face": "0001", "method": "VASP. Each layer is strained to the substrate's lattice and relaxed in r²SCAN+rVV10. Its band edges are HSE06's, plus the shift that spin–orbit coupling gives the valence edge in r²SCAN. A superlattice of the two, relaxed in r²SCAN, lines them up. An alloy's conduction edge is the centre of its lowest unfolded valley.", "check_against_measurements": {"summary": "Against ten measured wurtzite junctions, all with GaN or ZnO as one side, changes in the barrier for holes were worse than predicting none. That comes from ScAlN on GaN, which missed a second-hand value (Jin et al., 2020, as quoted by Lonergan et al., 2026) by 0.79 eV. Our DFT code gives the same barrier within 0.01, and the cause is unchecked. Scandium was left out of these rules after that was seen. The other nine missed by 0.07 on average, where their measured barriers average only 0.11 and none is over 0.25, so they miss the bar too. Of four barriers for electrons, two came out at about half the measured value, and one at over twice it. Larger barriers are unchecked, and the gaps weren't scored.", "properties": {"barrier for electrons": {"bar": "missed, with only four measured junctions against the six needed, which were 0.18 eV off on barriers that average 0.33", "least_change_taken_as_resolved": "0.35 eV"}, "barrier for holes": {"bar": "missed, with an error in a change of 0.25 eV, or 0.09 without one junction with scandium, where predicting no change has 0.17 and the bar is half of that", "least_change_taken_as_resolved": "0.35 eV"}}, "failed": {"barrier for holes, counting one junction with scandium, which was then left out of the family": "an error in a change of 0.25 eV, against a bar of 0.09 and 0.17 for predicting no change"}}, "limits": "The atoms are at rest and the interfaces abrupt. Each layer is taken as coherent and uniform, whether or not it could be grown so. This method's gaps are mostly too small, by up to about 0.3 eV in cubic III–V compounds, 0.5 in cubic II–VI ones and 0.9 in ZnO, so it can close a narrow gap that is really open. On this polar face the layers' polarisation gives them fields. The barriers are the steps at the interfaces, without those. An alloy's small cell can split its top valence bands without any strain, which lifts its valence edge. The small cell also mixes the valleys, so the conduction edge can lie 0.3 eV above the cell's lowest level, and is then uncertain by about 0.1. The line-up is the mean over two cuts of the alloy's cell, of which the first is shown.", "definition": "A barrier is the step in energy that a carrier meets in passing from the first layer into the second, as the mean of the superlattice's two interfaces. For electrons it is the second layer's conduction edge less the first's, and for holes the first layer's valence edge less the second's.", "barriers_eV": {"HSE06": {"electrons": -0.109, "holes": 0.051}, "HSE06 with spin–orbit coupling": {"electrons": -0.109, "holes": 0.061}}, "alignment_as_calculated": "of type II, with electrons in the second layer and holes in the first, whose edges lie 3.04 eV apart, though its smaller barrier is near enough to zero for the method's error to change the type", "fields_along_0001_in_the_superlattices_layers_MV_per_cm": [0.8, -1.2], "first_layer": {"material": "Mg0.3125Zn0.6875O", "cell": "one special quasirandom structure of 32 atoms", "unstrained_a_by_Vegards_law_A": 3.23, "mean_strain_in_plane_percent": -0.06, "strain_along_growth_axis_percent": -0.37, "mean_tensile_stress_in_plane_GPa": -0.8, "mean_bond_lengths_A": {"Mg–O": 1.957, "Zn–O": 1.971}, "band_gap_eV": {"HSE06": 3.164, "HSE06 with spin–orbit coupling": 3.149}, "HSE06_valleys_above_conduction_edge_eV": {"Γ": [0.0], "U": [4.5, 4.51, 4.5], "M": [5.15, 5.15, 5.14], "K": [6.12]}, "r2SCAN_splitting_of_top_two_valence_bands_by_strain_and_the_cells_low_symmetry_eV": 0.035, "structure_before_relaxing": {"cell_A": [[6.456, 0.0, 0.0], [-3.228, 5.591, 0.0], [0.0, 0.0, 10.422]], "symbols": ["Mg", "O", "Zn", "O", "Mg", "O", "Zn", "O", "Mg", "O", "Zn", "O", "Zn", "O", "Zn", "O", "Zn", "O", "Mg", "O", "Zn", "O", "Zn", "O", "Mg", "O", "Zn", "O", "Zn", "O", "Zn", "O"], "positions_A": [[0.0, 1.864, 1.303], [0.0, 1.864, 3.257], [1.614, 0.932, 3.908], [1.614, 0.932, 0.651], [0.0, 1.864, 6.514], [0.0, 1.864, 8.468], [1.614, 0.932, 9.119], [1.614, 0.932, 5.862], [-1.614, 4.659, 1.303], [-1.614, 4.659, 3.257], [0.0, 3.727, 3.908], [0.0, 3.727, 0.651], [-1.614, 4.659, 6.514], [-1.614, 4.659, 8.468], [0.0, 3.727, 9.119], [0.0, 3.727, 5.862], [3.228, 1.864, 1.303], [3.228, 1.864, 3.257], [4.842, 0.932, 3.908], [4.842, 0.932, 0.651], [3.228, 1.864, 6.514], [3.228, 1.864, 8.468], [4.842, 0.932, 9.119], [4.842, 0.932, 5.862], [1.614, 4.659, 1.303], [1.614, 4.659, 3.257], [3.228, 3.727, 3.908], [3.228, 3.727, 0.651], [1.614, 4.659, 6.514], [1.614, 4.659, 8.468], [3.228, 3.727, 9.119], [3.228, 3.727, 5.862]]}, "structure_after_relaxing": {"cell_A": [[6.456, 0.0, 0.0], [-3.228, 5.591, 0.0], [0.0, 0.0, 10.38]], "symbols": ["Mg", "O", "Zn", "O", "Mg", "O", "Zn", "O", "Mg", "O", "Zn", "O", "Zn", "O", "Zn", "O", "Zn", "O", "Mg", "O", "Zn", "O", "Zn", "O", "Mg", "O", "Zn", "O", "Zn", "O", "Zn", "O"], "positions_A": [[0.002, 1.869, 1.269], [-0.02, 1.856, 3.24], [1.601, 0.934, 3.876], [1.604, 0.925, 0.671], [0.002, 1.864, 6.49], [0.004, 1.86, 8.451], [1.625, 0.934, 9.078], [1.604, 0.939, 5.857], [-1.61, 4.656, 1.268], [-1.619, 4.657, 3.238], [0.005, 3.725, 3.876], [-0.001, 3.725, 0.68], [-1.601, 4.663, 6.466], [-1.606, 4.657, 8.45], [0.005, 3.721, 9.088], [0.007, 3.716, 5.856], [3.219, 1.869, 1.277], [3.226, 1.861, 3.263], [4.833, 0.929, 3.879], [4.848, 0.927, 0.688], [3.237, 1.851, 6.463], [3.236, 1.859, 8.442], [4.845, 0.937, 9.094], [4.861, 0.941, 5.84], [1.609, 4.651, 1.264], [1.608, 4.673, 3.233], [3.211, 3.733, 3.877], [3.228, 3.739, 0.665], [1.608, 4.674, 6.477], [1.617, 4.662, 8.458], [3.234, 3.718, 9.068], [3.228, 3.73, 5.857]]}}, "second_layer": {"material": "Mg0.375Cd0.0625Zn0.5625O", "cell": "one special quasirandom structure of 32 atoms", "unstrained_a_by_Vegards_law_A": 3.253, "mean_strain_in_plane_percent": -0.77, "strain_along_growth_axis_percent": 0.22, "mean_tensile_stress_in_plane_GPa": -2.4, "mean_bond_lengths_A": {"Cd–O": 2.152, "Mg–O": 1.956, "Zn–O": 1.972}, "band_gap_eV": {"HSE06": 3.106, "HSE06 with spin–orbit coupling": 3.101}, "HSE06_valleys_above_conduction_edge_eV": {"Γ": [0.0], "U": [4.45, 4.4, 4.45], "M": [5.05, 4.99, 5.05], "K": [5.8]}, "r2SCAN_splitting_of_top_two_valence_bands_by_strain_and_the_cells_low_symmetry_eV": 0.077, "structure_before_relaxing": {"cell_A": [[6.456, 0.0, 0.0], [-3.228, 5.591, 0.0], [0.0, 0.0, 10.543]], "symbols": ["Zn", "O", "Mg", "O", "Mg", "O", "Zn", "O", "Mg", "O", "Zn", "O", "Zn", "O", "Zn", "O", "Zn", "O", "Mg", "O", "Mg", "O", "Zn", "O", "Mg", "O", "Zn", "O", "Cd", "O", "Zn", "O"], "positions_A": [[0.0, 1.864, 1.318], [0.0, 1.864, 3.295], [1.614, 0.932, 3.954], [1.614, 0.932, 0.659], [0.0, 1.864, 6.589], [0.0, 1.864, 8.566], [1.614, 0.932, 9.225], [1.614, 0.932, 5.93], [-1.614, 4.659, 1.318], [-1.614, 4.659, 3.295], [0.0, 3.727, 3.954], [0.0, 3.727, 0.659], [-1.614, 4.659, 6.589], [-1.614, 4.659, 8.566], [0.0, 3.727, 9.225], [0.0, 3.727, 5.93], [3.228, 1.864, 1.318], [3.228, 1.864, 3.295], [4.842, 0.932, 3.954], [4.842, 0.932, 0.659], [3.228, 1.864, 6.589], [3.228, 1.864, 8.566], [4.842, 0.932, 9.225], [4.842, 0.932, 5.93], [1.614, 4.659, 1.318], [1.614, 4.659, 3.295], [3.228, 3.727, 3.954], [3.228, 3.727, 0.659], [1.614, 4.659, 6.589], [1.614, 4.659, 8.566], [3.228, 3.727, 9.225], [3.228, 3.727, 5.93]]}, "structure_after_relaxing": {"cell_A": [[6.456, 0.0, 0.0], [-3.228, 5.591, 0.0], [0.0, 0.0, 10.517]], "symbols": ["Zn", "O", "Mg", "O", "Mg", "O", "Zn", "O", "Mg", "O", "Zn", "O", "Zn", "O", "Zn", "O", "Zn", "O", "Mg", "O", "Mg", "O", "Zn", "O", "Mg", "O", "Zn", "O", "Cd", "O", "Zn", "O"], "positions_A": [[0.019, 1.861, 1.329], [0.016, 1.846, 3.296], [1.614, 0.932, 3.946], [1.614, 0.914, 0.645], [-0.01, 1.863, 6.536], [-0.008, 1.861, 8.518], [1.614, 0.944, 9.185], [1.614, 0.957, 5.921], [-1.614, 4.653, 1.304], [-1.614, 4.692, 3.258], [-0.007, 3.73, 3.879], [-0.018, 3.716, 0.702], [-1.614, 4.681, 6.539], [-1.614, 4.658, 8.541], [-0.043, 3.691, 9.253], [-0.102, 3.667, 5.845], [3.209, 1.862, 1.329], [3.212, 1.846, 3.296], [4.842, 0.941, 3.883], [4.842, 0.935, 0.723], [3.237, 1.863, 6.536], [3.236, 1.861, 8.518], [4.842, 0.987, 9.275], [4.842, 1.055, 5.83], [1.614, 4.635, 1.258], [1.614, 4.67, 3.246], [3.235, 3.73, 3.879], [3.247, 3.716, 0.702], [1.614, 4.674, 6.656], [1.614, 4.66, 8.831], [3.27, 3.691, 9.253], [3.329, 3.667, 5.845]]}}, "superlattice_before_relaxing": {"cell_A": [[6.456, 0.0, 0.0], [-3.228, 5.591, 0.0], [0.0, 0.0, 31.345]], "symbols": ["Mg", "O", "Zn", "O", "Mg", "O", "Zn", "O", "Mg", "O", "Zn", "O", "Zn", "O", "Zn", "O", "Zn", "O", "Mg", "O", "Zn", "O", "Zn", "O", "Mg", "O", "Zn", "O", "Zn", "O", "Zn", "O", "Mg", "O", "Zn", "O", "Mg", "O", "Zn", "O", "Zn", "O", "Mg", "O", "Mg", "O", "Zn", "O", "Zn", "O", "Mg", "O", "Mg", "O", "Zn", "O", "Mg", "O", "Zn", "O", "Zn", "O", "Zn", "O", "Zn", "O", "Mg", "O", "Mg", "O", "Zn", "O", "Mg", "O", "Zn", "O", "Cd", "O", "Zn", "O", "Zn", "O", "Mg", "O", "Mg", "O", "Zn", "O", "Zn", "O", "Mg", "O", "Mg", "O", "Zn", "O"], "positions_A": [[0.002, 1.869, 1.269], [-0.02, 1.856, 3.24], [1.601, 0.934, 3.876], [1.604, 0.925, 0.671], [0.002, 1.864, 6.49], [0.004, 1.86, 8.451], [1.625, 0.934, 9.078], [1.604, 0.939, 5.857], [-1.61, 4.656, 1.268], [-1.619, 4.657, 3.238], [0.005, 3.725, 3.876], [-0.001, 3.725, 0.68], [-1.601, 4.663, 6.466], [-1.606, 4.657, 8.45], [0.005, 3.721, 9.088], [0.007, 3.716, 5.856], [3.219, 1.869, 1.277], [3.226, 1.861, 3.263], [4.833, 0.929, 3.879], [4.848, 0.927, 0.688], [3.237, 1.851, 6.463], [3.236, 1.859, 8.442], [4.845, 0.937, 9.094], [4.861, 0.941, 5.84], [1.609, 4.651, 1.264], [1.608, 4.673, 3.233], [3.211, 3.733, 3.877], [3.228, 3.739, 0.665], [1.608, 4.674, 6.477], [1.617, 4.662, 8.458], [3.234, 3.718, 9.068], [3.228, 3.73, 5.857], [0.002, 1.869, 11.649], [-0.02, 1.856, 13.62], [1.601, 0.934, 14.256], [1.604, 0.925, 11.051], [-1.61, 4.656, 11.647], [-1.619, 4.657, 13.617], [0.005, 3.725, 14.256], [-0.001, 3.725, 11.059], [3.219, 1.869, 11.657], [3.226, 1.861, 13.642], [4.833, 0.929, 14.259], [4.848, 0.927, 11.068], [1.609, 4.651, 11.644], [1.608, 4.673, 13.613], [3.211, 3.733, 14.257], [3.228, 3.739, 11.045], [0.019, 1.861, 16.899], [0.016, 1.846, 18.866], [1.614, 0.932, 19.516], [1.614, 0.914, 16.214], [-0.01, 1.863, 22.106], [-0.008, 1.861, 24.088], [1.614, 0.944, 24.755], [1.614, 0.957, 21.491], [-1.614, 4.653, 16.874], [-1.614, 4.692, 18.828], [-0.007, 3.73, 19.449], [-0.018, 3.716, 16.271], [-1.614, 4.681, 22.109], [-1.614, 4.658, 24.111], [-0.043, 3.691, 24.822], [-0.102, 3.667, 21.415], [3.209, 1.862, 16.899], [3.212, 1.846, 18.866], [4.842, 0.941, 19.452], [4.842, 0.935, 16.293], [3.237, 1.863, 22.106], [3.236, 1.861, 24.088], [4.842, 0.987, 24.844], [4.842, 1.055, 21.4], [1.614, 4.635, 16.828], [1.614, 4.67, 18.816], [3.235, 3.73, 19.449], [3.247, 3.716, 16.271], [1.614, 4.674, 22.226], [1.614, 4.66, 24.401], [3.27, 3.691, 24.822], [3.329, 3.667, 21.415], [0.019, 1.861, 27.416], [0.016, 1.846, 29.383], [1.614, 0.932, 30.033], [1.614, 0.914, 26.731], [-1.614, 4.653, 27.391], [-1.614, 4.692, 29.345], [-0.007, 3.73, 29.966], [-0.018, 3.716, 26.788], [3.209, 1.862, 27.416], [3.212, 1.846, 29.383], [4.842, 0.941, 29.97], [4.842, 0.935, 26.81], [1.614, 4.635, 27.345], [1.614, 4.67, 29.333], [3.235, 3.73, 29.966], [3.247, 3.716, 26.788]]}, "superlattice_after_relaxing": {"cell_A": [[6.456, 0.0, 0.0], [-3.228, 5.591, 0.0], [0.0, 0.0, 31.345]], "symbols": ["Mg", "O", "Zn", "O", "Mg", "O", "Zn", "O", "Mg", "O", "Zn", "O", "Zn", "O", "Zn", "O", "Zn", "O", "Mg", "O", "Zn", "O", "Zn", "O", "Mg", "O", "Zn", "O", "Zn", "O", "Zn", "O", "Mg", "O", "Zn", "O", "Mg", "O", "Zn", "O", "Zn", "O", "Mg", "O", "Mg", "O", "Zn", "O", "Zn", "O", "Mg", "O", "Mg", "O", "Zn", "O", "Mg", "O", "Zn", "O", "Zn", "O", "Zn", "O", "Zn", "O", "Mg", "O", "Mg", "O", "Zn", "O", "Mg", "O", "Zn", "O", "Cd", "O", "Zn", "O", "Zn", "O", "Mg", "O", "Mg", "O", "Zn", "O", "Zn", "O", "Mg", "O", "Mg", "O", "Zn", "O"], "positions_A": [[0.004, 1.874, 1.246], [-0.024, 1.856, 3.214], [1.603, 0.935, 3.851], [1.6, 0.926, 0.623], [0.005, 1.862, 6.474], [0.006, 1.857, 8.439], [1.622, 0.928, 9.09], [1.607, 0.937, 5.836], [-1.606, 4.659, 1.237], [-1.616, 4.657, 3.205], [0.006, 3.726, 3.855], [0.003, 3.731, 0.636], [-1.601, 4.661, 6.461], [-1.607, 4.653, 8.449], [0.005, 3.717, 9.095], [0.008, 3.713, 5.839], [3.23, 1.857, 1.235], [3.231, 1.858, 3.225], [4.832, 0.928, 3.858], [4.862, 0.923, 0.614], [3.24, 1.849, 6.457], [3.236, 1.854, 8.442], [4.849, 0.93, 9.097], [4.864, 0.939, 5.82], [1.61, 4.655, 1.236], [1.609, 4.676, 3.202], [3.214, 3.73, 3.85], [3.23, 3.741, 0.631], [1.612, 4.67, 6.469], [1.619, 4.655, 8.454], [3.235, 3.713, 9.082], [3.231, 3.727, 5.835], [0.005, 1.864, 11.663], [-0.026, 1.845, 13.629], [1.595, 0.932, 14.272], [1.604, 0.913, 11.068], [-1.607, 4.643, 11.672], [-1.622, 4.644, 13.642], [0.004, 3.704, 14.28], [0.0, 3.719, 11.072], [3.226, 1.855, 11.67], [3.229, 1.846, 13.656], [4.834, 0.926, 14.29], [4.857, 0.914, 11.075], [1.609, 4.64, 11.668], [1.604, 4.669, 13.637], [3.205, 3.715, 14.279], [3.23, 3.73, 11.064], [-0.01, 1.851, 16.881], [0.004, 1.841, 18.861], [1.609, 0.929, 19.492], [1.604, 0.902, 16.251], [-0.011, 1.861, 22.116], [-0.003, 1.869, 24.099], [1.614, 0.951, 24.779], [1.612, 0.963, 21.48], [-1.622, 4.632, 16.852], [-1.618, 4.683, 18.815], [-0.021, 3.72, 19.46], [-0.004, 3.719, 16.26], [-1.616, 4.69, 22.112], [-1.613, 4.669, 24.122], [-0.041, 3.702, 24.83], [-0.109, 3.662, 21.429], [3.219, 1.851, 16.877], [3.214, 1.842, 18.858], [4.836, 0.946, 19.466], [4.834, 0.891, 16.254], [3.235, 1.862, 22.117], [3.231, 1.869, 24.1], [4.843, 0.994, 24.842], [4.84, 1.062, 21.413], [1.606, 4.626, 16.888], [1.609, 4.67, 18.859], [3.24, 3.72, 19.459], [3.216, 3.72, 16.26], [1.612, 4.673, 22.218], [1.614, 4.668, 24.401], [3.269, 3.703, 24.83], [3.333, 3.662, 21.428], [0.014, 1.88, 27.425], [0.009, 1.869, 29.404], [1.622, 0.959, 30.011], [1.615, 0.922, 26.763], [-1.611, 4.659, 27.414], [-1.61, 4.7, 29.373], [0.011, 3.751, 29.999], [-0.016, 3.735, 26.802], [3.219, 1.881, 27.418], [3.227, 1.871, 29.394], [4.842, 0.954, 29.99], [4.845, 0.947, 26.813], [1.616, 4.653, 27.354], [1.616, 4.696, 29.336], [3.225, 3.749, 29.994], [3.248, 3.738, 26.801]]}, "run_times": ["r²SCAN+rVV10 relaxation of a strained layer in VASP, 2 runs (32 atoms): 1,682 to 2,629 s each on 16 vCPUs (AMD EPYC).", "r²SCAN and HSE06 levels of a strained layer in VASP, 2 runs (32 atoms): 2,594 to 3,846 s each on 16 vCPUs (AMD EPYC).", "r²SCAN levels of a strained layer, without and with spin–orbit coupling, in VASP, 2 runs (32 atoms): 794 to 1,109 s each on 16 vCPUs (AMD EPYC, Intel Xeon).", "r²SCAN relaxation of the superlattice in VASP, 2 runs (96 atoms): 1,942 to 2,258 s each on 60 vCPUs (AMD EPYC, Intel Xeon)."]}